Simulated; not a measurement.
{"formula": "Sc3O3N", "space_group": "P2_1/m", "property": "refractive index and optical absorption", "method": {"name": "r²SCAN by independent particles, moved to HSE06's gap, without excitons, local fields, phonons or spin–orbit coupling", "program": "dft", "known_error": "In our tests on 54 crystals with direct gaps over 1.2 eV, it missed the refractive index measured below the gap by 3% on average, while Abbe numbers were about a quarter too high, and absorption near the edge was often only half the measured."}, "notes": ["The onsets share the error of HSE06's gap. In our tests on 150 semiconductors to which it gave 1 to 4 eV, HSE06 missed the measured gap by 0.3 eV on average, and was up to about 1 eV too narrow in ionic ones.", "The remaining notes are on the crystal's structure and ground state.", "The gap in r²SCAN is typically 20 to 30% too narrow, by our tests."], "values": {"refractive_index_at_long_wavelengths": 2.25, "electronic_permittivity": 5.08, "refractive_index_at_589_nm": 2.34, "refractive_index_at_589_nm_by_polarisation": {"perpendicular to the ab plane": 2.25, "along a": 2.39, "along b": 2.39}, "birefringence_at_long_wavelengths": 0.104, "birefringence_at_589_nm": 0.143, "abbe_number": null, "onset_of_direct_absorption_at_1_per_μm_eV": 3.16, "onset_above_band_gap_eV": 0.72, "onset_of_direct_absorption_at_10_per_μm_eV": 3.48, "direct_absorption_at_589_nm_per_μm": 0, "efficiency_of_an_ideal_solar_cell_0.5_μm_thick_by_direct_absorption_percent": 3.7}, "structure": {"cell": {"a": 5.951, "b": 3.143, "c": 8.728, "beta": 100.1}, "sites": [["Sc", "2e", 0.0867, 0.25, 0.359], ["Sc", "2e", 0.233, 0.25, 0.9433], ["Sc", "2e", 0.5894, 0.25, 0.3512], ["O", "2e", 0.015, 0.25, 0.1216], ["O", "2e", 0.5485, 0.25, 0.1191], ["O", "2e", 0.6524, 0.25, 0.6152], ["N", "2e", 0.1589, 0.25, 0.6298]], "relaxed_in": "r²SCAN", "starting_structure": "a calculated one from the Alexandria database"}, "ground_state": {"method": "r²SCAN", "program": "dft", "energy_above_hull_meV_per_atom": 89, "magnetic_order": "none"}, "notes_on_the_results": {"notes": ["Every transition is moved up by 0.85 eV, which makes the least direct gap 2.47 eV, as in HSE06. The band gap in HSE06 is 2.44 eV, and without phonons nothing is absorbed between the two.", "The transition across r²SCAN's least direct gap, at Γ, is forbidden or nearly so: its Kane energy 2|p|²/m is under 0.01 eV. The first transition at that point whose mean Kane energy is 1 eV or more lies 0.72 eV higher.", "Direct absorption that is under 1 per μm, but can still matter in a thick piece, begins at the least direct gap of 2.47 eV.", "Some polarisation reaches 1 per μm at 3.14 eV, and at 4.70 eV all of them do, a spread of 1.56 eV. The first polarisation lies along a and the last nearly perpendicular to the ab plane, 87° apart.", "Up to 9 eV, the mean ε₂, smoothed by 0.1 eV, has peaks of 1.4 at 3.6 eV and 8.0 at 8.7 eV.", "The mean index rises by 0.0796 from 656 to 486 nm, for an Abbe number of 16.9, which doesn't count, since the crystal absorbs at or near those wavelengths.", "Sunlight (AM1.5G) offers 6.9 mA/cm² above the band gap of 2.44 eV, of which a film 500 nm thick on a mirror, with no reflection at its front, absorbs 1.9. With only the radiative loss of a perfect absorber with that gap, a film's efficiency would be 3.7%."]}, "run_times": {"this_property": ["HSE06 single point with band energies (14 atoms, 70 k-points, bands at 4 k-points): 20 s on 16 vCPUs (AMD EPYC).", "r²SCAN single point with independent-particle optics, 2 runs (14 atoms, 100 k-points): 28 s (1 k-point for the optics, 50 empty bands) and 12 min (68 empty bands, k·p interpolation between the k-points) on 4 vCPUs (Intel Xeon).", "Together these used 55 vCPU-minutes."]}}